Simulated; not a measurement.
{"formula": "TaNbW", "space_group": "Fmm2", "property": "relaxed structure and formation energy", "method": {"name": "r²SCAN", "program": "dft", "known_error": "On alloys and other crystals with few anions or none in our tests, it missed measured formation enthalpies by 0.05 eV per atom and volumes by 1.5% on average. Its competing phases and elements may have used any of our builds. Put on one zero, their energies agreed within 0.13 meV per atom in nine of ten, but about one magnetic run in fifty ended in another state."}, "notes": ["A learned potential took the relaxation's first steps, and DFT finished it. No distortion of lower symmetry was looked for, except any that an order of spins or orbitals brings, so the crystal may be unstable against one.", "The values with spin–orbit coupling rest on a further run, with no atom moved. All the others leave it out.", "The hull is built from a list of measured and predicted phases of these elements, in the same method. Most of those were relaxed by a learned potential and then loosely by DFT, which in a few left the potential's cell as it was.", "In our tests the cohesive energies of 22 transition metals missed by 0.4 eV per atom on average, and a compound carries its elements' errors in proportion.", "The states at the Fermi level are averaged over about 0.1 eV.", "The formation energy is relative to bcc Ta, bcc Nb and bcc W.", "The relaxed crystal is itself among the listed phases, one from the Materials Project."], "structure": {"cell": {"a": 3.236, "b": 4.655, "c": 13.7}, "sites": [["Ta", "4a", 0, 0, 0], ["Nb", "4a", 0, 0, 0.3259], ["W", "4a", 0, 0, 0.6622]], "relaxed_in": "r²SCAN", "before_relaxation": {"source": "a calculated one from the Materials Project", "space_group": "Fmm2", "cell": {"a": 3.232, "b": 4.674, "c": 13.761}, "sites": [["Ta", "4a", 0, 0, 0], ["Nb", "4a", 0, 0, 0.3255], ["W", "4a", 0, 0, 0.6613]]}}, "values": {"formation_energy_eV_per_atom": -0.027, "energy_above_hull_meV_per_atom": 45, "cohesive_energy_eV_per_atom": 7.48, "band_gap_eV": 0.0, "states_at_fermi_level_per_eV_per_atom": 0.93, "unenhanced_sommerfeld_coefficient_mJ_per_K2_per_mol_of_atoms": 2.2, "density_g_per_cm3": 14.73, "volume_Å3_per_atom": 17.2, "magnetic_order": "none", "formation_energy_with_spin_orbit_eV_per_atom": -0.023, "band_gap_with_spin_orbit_eV": 0.0, "states_at_fermi_level_with_spin_orbit_per_eV_per_atom": 0.95, "dimensions_of_bonding": 3, "is_polar": true, "nearest_neighbours_Å": {"Ta–W": 2.75, "Nb–W": 2.77}, "neighbours": {"Ta": "4 W (2 at 2.75 and 2 at 3.22 Å), 6 Ta (4 at 2.83 and 2 at 3.24 Å) and 4 Nb (2 at 2.88 and 2 at 3.33 Å)", "Nb": "4 W (2 at 2.77 and 2 at 3.23 Å), 6 Nb (4 at 2.83 and 2 at 3.24 Å) and 4 Ta (2 at 2.88 and 2 at 3.33 Å)", "W": "4 Ta (2 at 2.75 and 2 at 3.22 Å), 4 Nb (2 at 2.77 and 2 at 3.23 Å) and 6 W (4 at 2.83 and 2 at 3.24 Å)"}, "lowest_mixture_of_other_formulas": [{"formula": "TaW", "space_group": "Imma", "share_of_atoms": 0.667, "formation_energy_eV_per_atom": -0.107, "structure_is_from": "OQMD"}, {"formula": "Nb", "share_of_atoms": 0.333}], "energy_above_that_mixture_meV_per_atom": 45}, "notes_on_the_results": {"notes": ["Another structure of this formula, one from Alexandria in space group C2/m, lies 25 meV per atom below the crystal. That structure has a formation energy of −0.052 eV per atom and 17.2 Å³ per atom, and is listed with 6 atoms in its primitive cell. On its own mesh of k-points, that structure's gap is zero in r²SCAN.", "No lower state came from starting with parallel or opposed spins."]}, "run_times": {"relaxation_and_ground_state": ["r²SCAN single point, 11 runs: from 4 s (3 atoms, 768 k-points, light settings) to 75 s (6 atoms, 384 k-points, spin-polarised, light settings) on 4 vCPUs, summing to 3.6 min.", "r²SCAN relaxation, 2 runs (3 atoms, 7 steps): 39 s (4,116 k-points) and 46 s (768 k-points) on 4 vCPUs (AMD EPYC).", "r²SCAN single point with band energies (3 atoms, 792 k-points, bands at 678 k-points): 15 s on 4 vCPUs (AMD EPYC 9R45).", "r²SCAN single point with density of states (3 atoms, 3,087 k-points): 28 s on 4 vCPUs (Intel Xeon 6975P-C).", "r²SCAN+SOC single point with density of states (3 atoms, 3,087 k-points): 79 s on 4 vCPUs (Intel Xeon 6975P-C).", "Together these used 28 vCPU-minutes."]}}